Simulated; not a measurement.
{"formula": "Sr2MgPd4Zn3", "space_group": "P-4m2", "property": "optical response and colour of a metal", "method": {"name": "r²SCAN", "program": "dft", "known_error": "In our tests on 21 metals, its reflectance near 633 nm missed the measured one by 4 percentage points in the median, but by 19 to 28 in copper, TiN and AuAl₂, and in an earlier test by 38 in VN."}, "notes": ["The spectrum is that of independent particles, without local fields or spin–orbit coupling. The free electrons' damping isn't calculated, but taken as 0.1 eV. The transitions between bands are smeared by 0.1 eV, and their lifetimes, which would smooth peaks and dips, are left out.", "A reflectance is a flat surface's at normal incidence, and the colour is that of its mirror reflection in daylight. They and ε are means over polarisations. The film is free-standing and has that mean ε, and the sunlight is AM1.5G. The sphere is far smaller than the wavelength, and a value for a range is a mean over photon energy.", "The lowest plasmon is taken as the first energy at which ε₁ rises through zero with an ε₂ under 2, or under 5 if that zero is sharp. The strongest peak of energy loss can lie far higher."], "values": {"unscreened_plasma_energy_of_free_electrons_eV": 4.2, "least_unscreened_plasma_energy_over_polarisations_eV": 3.85, "polarisation_of_plasmon_and_onset": "across c", "lowest_plasmon_eV": 6.39, "interband_onset_eV": null, "reflectance_percent": {"450 nm": 50, "550 nm": 66, "633 nm": 71, "650 nm": 70}, "permittivity_at_633_nm": {"ε1": -12, "ε2": 13}, "interband_ε2": {"0.5 eV": 71, "0.75 eV": 59, "1 eV": 45, "1.25 eV": 26, "1.5 eV": 19, "2 eV": 12, "3 eV": 7.3, "5 eV": 3.5}, "plasmonic_quality_−ε1/ε2_at_633_nm": 0.92, "colour_CIELAB": {"L*": 85, "a*": -1, "b*": 12, "C*": 13}, "sunlight_absorbed_by_an_opaque_piece_percent": 32, "daylight_through_a_10_nm_film_percent": 37, "width_of_hyperbolic_range_eV": 0.0, "absorption_of_a_small_sphere_in_water_um2_per_um3": {"400 to 700 nm": 28, "700 to 1350 nm": 4.7}, "mean_interband_ε2_from_800_to_2500_nm": 43}, "structure": {"cell": {"a": 4.316, "c": 10.774}, "sites": [["Sr", "2g", 0, 0.5, 0.2619], ["Mg", "1a", 0, 0, 0], ["Pd", "1c", 0.5, 0.5, 0.5], ["Pd", "1d", 0, 0, 0.5], ["Pd", "2g", 0, 0.5, 0.8615], ["Zn", "1b", 0.5, 0.5, 0], ["Zn", "2g", 0, 0.5, 0.6248]], "relaxed_in": "r²SCAN", "starting_structure": "a calculated one from the Alexandria database"}, "ground_state": {"method": "r²SCAN", "program": "dft", "energy_above_hull_meV_per_atom": 22, "magnetic_order": "none"}, "notes_on_the_results": {"notes": ["The free electrons' plasma energy is 4.20 eV (4.4 across c and 3.8 along c). The plasmon is given for light polarised across c, where the crystal conducts best. With the transitions between bands, the lowest plasmon lies at 6.39 eV, where that polarisation's ε₁ rises through zero and ε₂, with the free electrons' part, is 2.0. By axis, the lowest plasmons are: 6.39 eV across c and 6.84 eV (a zero at 0.54 eV is too damped) along c.", "For light polarised across c, the ε₂ of the transitions between bands is already over 1 at 0.3 eV, the lowest energy that is looked at, so no onset is given. A clear window, in which it stays under 1 just above the plasmon, is looked for only where the plasmon lies under 5 eV.", "At 633 nm, by axis, ε is −10 + 16i across c and −16 + 8.3i along c. Depending on the polarisation, it reflects 65% across c and 81% along c, a contrast of 16 points.", "The absorption of a small sphere of it in water has no strong, clear peak between 0.5 and 5 eV, but rises to 117 μm² per μm³ by 5 eV. The sphere's plasmon needs ε₁ near −3.5 and a small ε₂.", "From 6.40 eV to 6.83 eV, ε₁ is negative for one polarisation and positive for another, and that is the widest of several such stretches. But to count as hyperbolic it has to be larger in size than ε₂ in both, and no such range is 0.05 eV wide. Within that stretch it comes nearest at 6.56 eV, where ε is 0.21 + 2.2i across c and −0.26 + 1.9i along c."]}, "run_times": {"this_property": ["r²SCAN single point with independent-particle optics (10 atoms, 294 k-points, 147-point k-mesh for the optics, 159 bands, k·p interpolation between the k-points): 1.8 min on 4 vCPUs (AMD EPYC)."]}}